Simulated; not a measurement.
{"formula": "MoO3", "space_group": "P6_3/m", "property": "point defect", "of": {"defect": "Sb on Mo's site"}, "method": {"name": "r²SCAN supercell at one k-point, searched from several starting structures in PBEsol, relaxed in VASP, given its energies by single points in our DFT code, corrected for its size, and set against HSE06's band edges", "program": "VASP 6.6.1 for the supercells' structures, with our DFT code for their energies, our DFT code for the band edges and the permittivity, and pydefect 0.10.1 for the correction", "known_error": "Twenty-four acceptors' levels were 0.26 eV from measured ones on average, and mostly too deep; formation energies were 0.5 eV off for Schottky and Frenkel pairs, nearly all in halides, and a like calculation of neutral oxygen vacancies was 0.8 eV off. All those tests but the oxygen vacancies' had VASP's energies for the supercells, and not our DFT code's. The cells weren't relaxed again in our DFT code, which would usually change the energies only slightly. A capture's relaxation and emission peak are more sensitive to that."}, "notes": ["Charges from +3 to −1 were calculated, in a supercell of 72 atoms whose images lie 10.7 Å apart. There, at one mean-value k-point, away from Γ, VASP relaxed 15 defect structures with PBEsol, and then, with r²SCAN, the best at each charge that the defect held. A relaxation stops, often at its first step in the second functional, once it is predicted to gain under 4 meV more in the first or 8 meV in the second, and that gain is counted. One that runs out of steps may have up to 50 meV left. The size correction (after Kumagai and Oba) uses a static permittivity of 7.7 to 15.1 by axis.", "This Sb has no valence electron left to give once the defect's charge is −1, so at +1 the further holes are on the host's atoms. Only the nearest neighbours are listed, so longer bonds may be left out. In such a compound of Mo, HSE06's gap may be too wide as well as too narrow, and the levels' depths err with it. The edges' error also passes into the formation energies of charged states, and of those with a shallow or localised carrier.", "The remaining notes are on the crystal's structure and ground state.", "In a wide-gap oxide of Ti, V, Nb, Ta, Mo or W, the gap in r²SCAN is typically 0 to 15% below the measured edge of absorption, by our tests."], "caution": "Some of these results are doubtful; see the notes after them.", "values": {"host_band_gap_eV": 4.32, "stable_charges": [2, 1, 0, -1], "transition_levels": [{"charges": "+2/+1", "above_valence_band_eV": 1.3, "below_conduction_band_eV": 3.02}, {"charges": "+1/0", "above_valence_band_eV": 1.54, "below_conduction_band_eV": 2.78}, {"charges": "0/-1", "above_valence_band_eV": 2.62, "below_conduction_band_eV": 1.7}], "formation_energy_with_fermi_level_at_valence_band_top_eV": {"+2": -0.6, "+1": null, "0": 2.24, "-1": 4.86}, "formation_energy_with_fermi_level_in_mid_gap_eV": 2.24, "growth_for_these_energies": {"chemical_potentials_from_elements_at_0_K_eV": {"Sb": -4.95, "Mo": -8.14}, "in_equilibrium_with": ["the phases into which the crystal would decompose, in its place", "solid Mo₉O₂₆ from the Materials Project", "solid Sb₂O₅"]}, "unpaired_electrons": {"+2": 1, "+1": null, "0": 1, "-1": 0}, "capture_of_a_carrier": {"charge_before": -1, "captures": "hole", "zero_phonon_line_eV": 2.62, "relaxation_energy_eV": 1.32, "mean_phonon_energy_meV": 61, "huang_rhys_factor": 21.5, "classical_barrier_to_nonradiative_capture_eV": 0.32, "emission_peak_if_radiative_eV": 1.3, "emission_width_at_300_K_eV": 0.74}}, "structure": {"cell": {"a": 10.745, "c": 3.692}, "sites": [["Mo", "6h", 0.1086, 0.461, 0.25], ["O", "6h", 0.0141, 0.2818, 0.25], ["O", "6h", 0.2153, 0.7155, 0.25], ["O", "6h", 0.5013, 0.422, 0.25]], "relaxed_in": "r²SCAN", "starting_structure": "a calculated one from the Open Quantum Materials Database"}, "ground_state": {"method": "r²SCAN", "program": "our DFT code", "energy_above_hull_meV_per_atom": 45, "magnetic_order": "none"}, "notes_on_the_results": {"notes": ["Aligned by the mean electrostatic potential, HSE06's valence-band top lies 0.74 eV below r²SCAN's, and its conduction-band bottom 0.42 eV above r²SCAN's, whose gap is 3.16 eV with the supercell's settings. Unless it is said below, a deep level stays put while those edges move, so its depth changes by that edge's shift.", "The formation energies and levels are from single points in our DFT code with r²SCAN, at the same k-point, on the structures that VASP relaxed: the perfect cell's and the defect's at charges of +3, +2, +1, 0 and −1. The elements' energies are our DFT code's too, as the chemical potentials are. The structures, the spins, the orbitals that decide which states count and the relaxation that follows a capture are VASP's. So are r²SCAN's own gap and band edges above, and the energy by which the perfect crystal traps a carrier, which therefore compares only roughly with the energies here.", "At a charge of −1, it has 4 O at 1.81 to 2.04 Å, where Mo had 4 O at 1.67 to 1.96 Å. At a charge of 0, with one unpaired electron and 89% of the atoms' spin on one O, it has 6 O at 1.85 to 2.12 Å, where Mo had 5 O at 1.67 to 2.25 Å, and lies 0.3 Å off the site. At a charge of +1, it has 6 O at 1.92 to 2.02 Å, where Mo had 4 O at 1.67 to 1.96 Å, and lies 0.5 Å off the site, and one O atom has moved 1.2 Å off its site. At a charge of +2, with one unpaired electron and 95% of the atoms' spin on two O, it has 6 O at 1.89 to 2.15 Å, where Mo had 4 O at 1.67 to 1.96 Å, and lies 0.6 Å off the site, and one O atom has moved 1.2 Å off its site, and two O have formed a bond of 1.40 Å.", "By these energies the crystal can't form from O₂ at 1000 K and 1 bar (−1.10 eV for O), so, of the growths that its competing phases allow, the one that needs the least of that gas is taken, whether or not it is the best. These energies put the crystal 11 meV per atom above its competing phases of other formulas, which is within the functional's error, so it is taken as level with them, which narrows the chemical potentials' range or fixes them.", "At a charge of −1 the defect can capture a hole from the valence-band top, which frees 2.62 eV. The atoms then move, by 4.4 amu^½ Å in mass-weighted distance, and give 1.32 eV to phonons, so the emission peaks at 1.30 eV. Of that relaxation, 0.32 eV is the correction for the cell's size, mostly for the ions' polarisation beyond it. The motion and its forces are only those within the cell. By the forces that set off that motion, the phonons' mean energy is 61 meV, and so the Huang–Rhys factor is 21. That makes the band 0.67 eV wide at half its height in the cold, and 0.74 eV at 300 K. The two states' parabolas cross 0.32 eV up, which is the classical barrier to capture without light. Any error in HSE06's gap passes into these energies. Stiff modes rule the phonons' mean energy, so the Huang–Rhys factor is a lower bound. The hole is taken from its band's edge, though by this method it first traps itself in this crystal, by 0.67 eV, which would lower the zero-phonon line by as much. In our tests in GaN, this method's emission peaks were 0.15 to 0.9 eV too low.", "With the Fermi level near enough to the valence-band top its energy is below zero, so it would form until it had pushed the Fermi level back.", "With two or more holes, this defect may have a lower structure than the search found, since two O atoms can then bond, and not every pair was tried. So the values that this is likeliest to change aren't given, and the others are for the structures that were found.", "The remaining notes are on the crystal's structure and ground state.", "The crystal lies 45 meV per atom above another structure of this formula, one from the Materials Project in space group P2_1/c.", "Another structure of this formula, a measured one (COD 9014987) in space group Pnma, lies 17 meV per atom below the crystal."]}, "run_times": {"this_property": ["Our DFT code, r²SCAN single point (24 atoms, 54 k-points): 16 s on 4 vCPUs (Intel Xeon).", "Our DFT code, HSE06 single point with band energies, 2 runs (24 atoms, 20 k-points): 56 s (bands at 1 k-point) and 1.8 min (bands at 2 k-points) on 16 vCPUs (Intel Xeon).", "Our DFT code, r²SCAN single point with band energies (24 atoms, 72 k-points, bands at 4 k-points): 12 s on 4 vCPUs (Intel Xeon).", "Our DFT code, r²SCAN DFPT Γ-point phonons, permittivity and Born charges with their ground state (24 atoms, 54 k-points, further k-points of its own for the field's response): 58 s on 16 vCPUs (AMD EPYC).", "pydefect, finite-size charge corrections, 17 runs: 2 to 4 s each on 4 vCPUs (Intel Xeon), summing to 43 s.", "Our DFT code, r²SCAN single point, 6 runs (72 atoms, 1 k-point): from 22 s (charged cell) to 61 s on 4 vCPUs (Intel Xeon), summing to 3.9 min.", "Its runs, timed or not, include those on the perfect crystal, and any on an element, but not those behind its hull of competing phases."]}}